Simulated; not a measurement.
{"material": "P4₁32 Nb₃Al₂C(100) on Fm-3m Ni(100)", "family": "joints between two conductors", "design": {"substrate": "Ni", "film": "Nb3Al2C", "fit": 1}, "method": "One abrupt interface between two stoichiometric slabs in vacuum, at 0 K, with the film strained to the substrate. Indices are on the axes of each space group's standard setting. Each crystal was relaxed beforehand in r²SCAN+rVV10 in VASP. The learned potential PET-MAD ranked its faces and endings, and with D3 chose the arrangement, and but for magnetic metals and some other magnets set the film's thinning and inner displacements and each slab's far face, which DFT holds as they are. r²SCAN+rVV10 in our DFT code (PAW, 480 eV, dipole correction) relaxed up to 6 Å on each side of the interface, and the same atoms of each slab alone, for up to three pairs of endings. The values are those of the pair with the highest work of separation less the cost of its two cuts, which is the potential's less what the bare slabs gain in DFT.", "check_against_measurements": {"summary": "The works were compared with published values for 30 pairs. The 6 pairs of solid elements, whose values rest on estimated surface energies, were 0.27 J/m² off (root mean square), but the 24 of a metal on a carbide, nitride or boride, mostly measured as liquid drops and then raised by 28% (the median by which the solid metals' calculated surface energies exceed their liquids' measured surface tensions), were 1.3 J/m² too high on average, and their differences hardly beat predicting none (1.15 against 1.26 J/m²). The work functions of 41 faces, nearly all of elements, were 0.31 eV off, and 0.11 eV too low on average. Works between other compounds, and the distance, are unchecked. About a fifth of the library was added after this comparison: most of its magnets, ordered alloys and semimetals, every crystal of over 24 atoms, and those with Pr, Nd or a noble gas.", "properties": {"work of separation": {"bar": "missed, with an error in a change of 1.18 J/m², against a bar of 0.45 and 1.44 for predicting no change", "least_change_taken_as_resolved": "1.45 J/m²"}, "contact potential": {"bar": "missed, with an error in a change of 0.41 eV, against a bar of 0.30 and 0.82 for predicting no change", "least_change_taken_as_resolved": "0.45 eV"}}}, "warnings": ["Nothing tests how far the two crystals would react in time, or whether this interface could be grown. Other faces, endings or oxygen contents can give very different values."], "substrate": {"formula": "Ni", "space_group": "Fm-3m", "lattice_lengths_A": [3.469, 3.469, 3.469], "face": "(100)", "cells_in_the_ending": 1, "outer_planes_before_relaxing": "Ni, Ni at 1.7 Å", "bare_work_function_eV": 5.06}, "film": {"formula": "Nb3Al2C", "space_group": "P4_132", "lattice_lengths_A": [7.081, 7.081, 7.081], "face": "(100)", "cells_in_the_ending": 1, "outer_planes_before_relaxing": "NbC, NbAl at 0.5 Å, NbAl at 1.3 Å, NbC at 1.8 Å", "on_the_relaxed_bare_face": "each element's outermost atom lies at a depth of 0.0 Å for C, 0.0 Å for Nb and 0.2 Å for Al", "note": "The lattice lengths are the unstrained crystal's, and the bare levels the strained film's.", "bare_work_function_eV": 4.12}, "fit": "1 cell of Nb₃Al₂C(100) on 8 of Ni(100), with [001] along [001], in 48.1 Å² and 98 atoms; the film is strained by −2.0% and −2.0% in the plane and +1.6% along its normal", "values": {"work_of_separation_J_per_m2": 4.63, "shortest_distance_across_A": 1.92, "contact_potential_eV": -0.94}, "standard_errors": {}, "definitions": {"work_of_separation_J_per_m2": "The energy to part the interface into two relaxed slabs, with the film still strained.", "shortest_distance_across_A": "The shortest distance between an atom of the substrate and one of the film.", "contact_potential_eV": "The film's work function less the substrate's, on the bare faces that join."}, "search": ["the learned potential PET-MAD, with D3's dispersion, relaxed 30 placings of 3 pairs of endings, and has a work of separation of 5.09 J/m² for this one", "Nb₃Al₂C ends, before relaxing and in one cell of its face, in NbC, NbAl at 0.5 Å, NbAl at 1.3 Å, NbC at 1.8 Å", "Nb₃Al₂C is chiral, and the search may have laid it in either hand", "in the search, ferromagnetic Ni kept its bulk's structure throughout"], "other_endings": ["in the same DFT with Nb₃Al₂C ending in NbAl, NbC at 0.6 Å, NbAl at 1.0 Å, NbAl at 1.9 Å, which ranks 0.22 J/m² behind: contact potential −1.13 eV and work of separation 4.40 J/m², with a bare work function of 3.93 eV for Nb₃Al₂C and C–Ni nearest across (its joined cell's furthest atom, of Ni, moved 0.55 Å)", "in the same DFT with Nb₃Al₂C ending in NbAl, NbAl at 0.9 Å, NbC at 1.4 Å, NbAl at 1.9 Å, which ranks 0.54 J/m² behind: contact potential −0.95 eV and work of separation 4.08 J/m², with a bare work function of 4.11 eV for Nb₃Al₂C and Al–Ni nearest across (its joined cell's furthest atom, of Al, moved 0.34 Å)"], "bonding": "shortest distance across 1.92 Å (C–Ni, the film's atom first); contacts within 1.17 times their covalent radii and 0.7 Å of both atoms' shortest: C–Ni 8.3 per nm² at 1.92–2.04 Å, Al–Ni 10.4 per nm² at 2.30–2.84 Å, Nb–Ni 20.8 per nm² at 2.31–2.90 Å", "structure": {"cell_A": [[4.906, 4.906, 0.0], [-4.906, 4.906, 0.0], [0.0, 0.0, 38.4]], "symbols": "Ni Ni Ni Ni Ni Ni Ni Ni Ni Ni Ni Ni Ni Ni Ni Ni Ni Ni Ni Ni Ni Ni Ni Ni Ni Ni Ni Ni Ni Ni Ni Ni Ni Ni Ni Ni Ni Ni Ni Ni Ni Ni Ni Ni Ni Ni Ni Ni Ni Ni Ni Ni Ni Ni Ni Ni Al Nb Nb Al Nb C Al Nb Nb Al Nb C Al Nb Nb Al Nb C Al Nb Nb Al Nb C Al Nb Nb Al Nb C Al Nb Nb Al Nb C Al Nb Nb Al Nb C", "substrate_atoms": 56, "positions_from_the_learned_potential_A": [[-2.45, 2.45, 7.3], [-1.23, 3.68, 9.04], [-2.45, 2.45, 10.77], [-1.23, 3.68, 12.51], [-2.45, 2.45, 14.24], [-1.23, 3.68, 15.98], [-2.45, 2.45, 17.71], [-2.45, 4.91, 7.3], [-1.23, 6.13, 9.04], [-2.45, 4.91, 10.77], [-1.23, 6.13, 12.51], [-2.45, 4.91, 14.24], [-1.23, 6.13, 15.98], [-2.45, 4.91, 17.71], [0.0, 0.0, 7.3], [1.23, 1.23, 9.04], [0.0, 0.0, 10.77], [1.23, 1.23, 12.51], [0.0, 0.0, 14.24], [1.23, 1.23, 15.98], [0.0, 0.0, 17.71], [0.0, 2.45, 7.3], [1.23, 3.68, 9.04], [0.0, 2.45, 10.77], [1.23, 3.68, 12.51], [0.0, 2.45, 14.24], [1.23, 3.68, 15.98], [0.0, 2.45, 17.71], [0.0, 4.91, 7.3], [1.23, 6.13, 9.04], [0.0, 4.91, 10.77], [1.23, 6.13, 12.51], [0.0, 4.91, 14.24], [1.23, 6.13, 15.98], [0.0, 4.91, 17.71], [0.0, 7.36, 7.3], [1.23, 8.59, 9.04], [0.0, 7.36, 10.77], [1.23, 8.59, 12.51], [0.0, 7.36, 14.24], [1.23, 8.59, 15.98], [0.0, 7.36, 17.71], [2.45, 2.45, 7.3], [3.68, 3.68, 9.04], [2.45, 2.45, 10.77], [3.68, 3.68, 12.51], [2.45, 2.45, 14.24], [3.68, 3.68, 15.98], [2.45, 2.45, 17.71], [2.45, 4.91, 7.3], [-1.23, 1.23, 9.04], [2.45, 4.91, 10.77], [-1.23, 1.23, 12.51], [2.45, 4.91, 14.24], [-1.23, 1.23, 15.98], [2.45, 4.91, 17.71], [0.34, 9.06, 31.1], [2.69, 5.04, 30.88], [0.57, 2.16, 30.33], [-0.1, 5.01, 30.29], [-1.48, 7.47, 29.65], [-1.43, 1.82, 29.89], [-2.66, 4.92, 29.46], [1.46, 7.11, 29.21], [4.29, 5.09, 28.52], [1.54, 4.23, 28.44], [-0.99, 2.99, 28.02], [-0.22, 7.91, 28.0], [1.55, 1.76, 27.61], [-0.61, 5.84, 27.42], [-3.51, 3.82, 26.77], [2.23, 5.99, 26.61], [-1.44, 8.35, 26.2], [-1.44, 4.2, 26.21], [-0.2, 1.09, 25.79], [0.63, 3.83, 25.64], [-2.26, 5.84, 24.98], [0.48, 6.67, 24.81], [-1.88, 3.0, 24.42], [2.25, 3.0, 24.42], [0.51, 9.15, 23.99], [2.64, 5.08, 23.86], [0.61, 2.18, 23.2], [-0.26, 4.93, 23.01], [-1.43, 7.47, 22.65], [-1.45, 1.84, 22.61], [-2.7, 5.0, 22.06], [1.39, 7.06, 22.07], [4.3, 5.09, 21.46], [1.48, 4.18, 21.34], [-0.98, 3.01, 20.78], [-0.22, 7.83, 20.89], [1.3, 1.6, 19.78], [-0.77, 5.77, 20.04], [-3.53, 3.71, 19.65], [2.08, 6.0, 19.61], [3.36, 3.56, 19.44], [-1.25, 3.78, 18.67]], "relaxed_positions_A": [[-2.45, 2.45, 7.3], [-1.23, 3.68, 9.04], [-2.45, 2.45, 10.77], [-1.23, 3.68, 12.51], [-2.45, 2.47, 14.25], [-1.19, 3.69, 15.95], [-2.36, 2.49, 17.69], [-2.45, 4.91, 7.3], [-1.23, 6.13, 9.04], [-2.45, 4.91, 10.77], [-1.23, 6.13, 12.51], [-2.46, 4.91, 14.24], [-1.2, 6.14, 15.93], [-2.41, 4.99, 17.73], [0.0, 0.0, 7.3], [1.23, 1.23, 9.04], [0.0, 0.0, 10.77], [1.23, 1.23, 12.51], [0.0, -0.01, 14.23], [1.18, 1.21, 15.95], [-0.01, 0.12, 17.87], [0.0, 2.45, 7.3], [1.23, 3.68, 9.04], [0.0, 2.45, 10.77], [1.23, 3.68, 12.51], [-0.0, 2.46, 14.23], [1.2, 3.65, 15.95], [-0.0, 2.52, 17.99], [0.0, 4.91, 7.3], [1.23, 6.13, 9.04], [0.0, 4.91, 10.77], [1.23, 6.13, 12.51], [0.01, 4.91, 14.23], [1.21, 6.17, 15.93], [0.07, 4.92, 17.77], [0.0, 7.36, 7.3], [1.23, 8.59, 9.04], [0.0, 7.36, 10.77], [1.23, 8.59, 12.51], [0.01, 7.37, 14.23], [1.23, 8.62, 16.01], [0.07, 7.3, 17.77], [2.45, 2.45, 7.3], [3.68, 3.68, 9.04], [2.45, 2.45, 10.77], [3.68, 3.68, 12.51], [2.46, 2.45, 14.25], [3.73, 3.67, 15.99], [2.38, 2.37, 17.6], [2.45, 4.91, 7.3], [-1.23, 1.23, 9.04], [2.45, 4.91, 10.77], [-1.23, 1.23, 12.51], [2.46, 4.9, 14.26], [-1.18, 1.25, 15.94], [2.46, 4.92, 17.5], [0.32, 9.03, 31.1], [2.67, 5.02, 30.88], [0.55, 2.14, 30.34], [-0.12, 4.99, 30.3], [-1.5, 7.45, 29.65], [-1.45, 1.79, 29.89], [-2.69, 4.9, 29.47], [1.43, 7.09, 29.21], [4.27, 5.07, 28.52], [1.51, 4.21, 28.44], [-1.01, 2.97, 28.02], [-0.24, 7.89, 28.0], [1.53, 1.74, 27.61], [-0.63, 5.82, 27.43], [-3.53, 3.8, 26.77], [2.21, 5.96, 26.62], [-1.47, 8.32, 26.2], [-1.46, 4.18, 26.22], [-0.23, 1.06, 25.8], [0.61, 3.81, 25.64], [-2.28, 5.81, 24.99], [0.46, 6.65, 24.82], [-1.89, 2.98, 24.42], [2.24, 2.98, 24.42], [0.48, 9.13, 23.98], [2.62, 5.05, 23.85], [0.6, 2.17, 23.2], [-0.28, 4.9, 23.02], [-1.46, 7.45, 22.61], [-1.47, 1.81, 22.6], [-2.73, 4.98, 22.07], [1.36, 7.04, 22.05], [4.28, 5.07, 21.42], [1.47, 4.17, 21.32], [-1.02, 2.97, 20.78], [-0.23, 7.82, 20.84], [1.32, 1.59, 19.89], [-0.77, 5.76, 20.07], [-3.51, 3.7, 19.62], [2.04, 5.96, 19.51], [3.32, 3.52, 19.36], [-1.27, 3.83, 18.76]], "largest_force_eV_per_A": 0.04}, "run_times": ["structure search with the learned potential PET-MAD and D3 (98 atoms): 144 s on 16 vCPUs (Intel Xeon).", "r²SCAN+rVV10 relaxation of a slab in our DFT code, 7 runs (42 to 98 atoms): 50 to 2,013 s each on 16 vCPUs (AMD EPYC, Intel Xeon).", "r²SCAN+rVV10 single point of a slab in our DFT code, 3 runs (98 atoms): 492 to 714 s each on 60 vCPUs (Intel Xeon).", "r²SCAN+rVV10 single point of a slab in our DFT code, 4 runs (42 to 56 atoms): 43 to 72 s each on 16 vCPUs (AMD EPYC, Intel Xeon)."]}